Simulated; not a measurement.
{"formula": "Yb5Ge4", "space_group": "Pnma", "property": "relaxed structure and formation energy", "method": {"name": "r²SCAN", "program": "our DFT code", "known_error": "On alloys and other crystals with few anions or none in our tests, it missed measured formation enthalpies by 0.05 eV per atom and volumes by 1.5% on average. Its competing phases and elements may have used any of our builds. Put on one zero, their energies agreed within 0.13 meV per atom in nine of ten, but about one magnetic run in fifty ended in another state."}, "notes": ["A learned potential took the relaxation's first steps, and DFT finished it. No distortion of lower symmetry was looked for, except any that an order of spins or orbitals brings, so the crystal may be unstable against one.", "The values with spin–orbit coupling rest on a further run, with no atom moved and the spins started along c. All the others leave it out. In our tests on six compounds, our DFT code and VASP differed by 0.01 eV per atom on average in the coupling's effect on the formation energy.", "The hull is built from a list of measured and predicted phases of these elements, in the same method. Most of those were relaxed by a learned potential and then loosely by DFT, which in a few left the potential's cell as it was.", "The states at the Fermi level are averaged over about 0.1 eV.", "A label such as Yb1 counts that element's sites, in the structure's order.", "The formation energy is relative to fcc Yb and diamond Ge.", "r²SCAN binds trivalent Yb too weakly, by about 0.6 eV for each Yb atom beyond its usual error, and divalent YbCl₂ by 0.4, in our tests against measurement. It also puts Yb's filled 4f levels too high, which narrows the gap of a compound of divalent Yb or closes it."], "caution": "Some of these results are doubtful; see the notes after them.", "structure": {"cell": {"a": 7.382, "b": 14.943, "c": 7.818}, "sites": [["Yb", "4c", 0.1516, 0.25, 0.0104], ["Yb", "8d", 0.0225, 0.5957, 0.687], ["Yb", "8d", 0.1803, 0.6218, 0.1726], ["Ge", "4c", 0.0229, 0.25, 0.6069], ["Ge", "4c", 0.2657, 0.25, 0.3734], ["Ge", "8d", 0.1553, 0.0412, 0.9696]], "relaxed_in": "r²SCAN", "before_relaxation": {"source": "a calculated one from the Materials Project", "space_group": "Pnma", "cell": {"a": 7.496, "b": 15.516, "c": 7.867}, "sites": [["Yb", "4c", 0.1489, 0.25, 0.0084], ["Yb", "8d", 0.0219, 0.5975, 0.6791], ["Yb", "8d", 0.1783, 0.6223, 0.1768], ["Ge", "4c", 0.0281, 0.25, 0.6024], ["Ge", "4c", 0.261, 0.25, 0.3724], ["Ge", "8d", 0.1498, 0.0382, 0.974]]}}, "values": {"formation_energy_eV_per_atom": -0.854, "energy_above_hull_meV_per_atom": 0, "cohesive_energy_eV_per_atom": 3.7, "band_gap_eV": 0.0, "states_at_fermi_level_per_eV_per_atom": 2.23, "unenhanced_sommerfeld_coefficient_mJ_per_K2_per_mol_of_atoms": 5.25, "density_g_per_cm3": 8.9, "volume_Å3_per_atom": 23.96, "magnetic_order": "ferromagnetic", "kind_of_order_is_decided_in_this_method": false, "net_moment_μB_per_formula_unit": 1.97, "formation_energy_with_spin_orbit_eV_per_atom": -0.883, "band_gap_with_spin_orbit_eV": 0.0, "states_at_fermi_level_with_spin_orbit_per_eV_per_atom": 3.73, "dimensions_of_bonding": 3, "is_polar": false, "nearest_neighbours_Å": {"Ge–Ge": 2.56, "Yb–Ge": 2.88}, "neighbours": {"Yb1": "6 Ge at 2.89 to 3.29 Å and 8 Yb at 3.42 to 3.61 Å", "Yb2": "7 Ge at 3.03 to 3.61 Å and 8 Yb at 3.54 to 3.99 Å", "Yb3": "6 Ge at 2.88 to 3.05 Å and 9 Yb at 3.42 to 3.99 Å", "Ge1": "1 Ge at 2.56 Å and 8 Yb at 2.89 to 3.29 Å", "Ge2": "1 Ge at 2.56 Å and 8 Yb at 2.96 to 3.17 Å", "Ge3": "1 Ge at 2.64 Å and 8 Yb (7 at 2.88 to 3.17 and 1 at 3.61 Å)"}, "lowest_mixture_of_other_formulas": [{"formula": "YbGe", "space_group": "Cmcm", "share_of_atoms": 0.556, "formation_energy_eV_per_atom": -0.823, "structure_is_by_analogy": true}, {"formula": "Yb5Ge3", "space_group": "I4/mcm", "share_of_atoms": 0.444, "formation_energy_eV_per_atom": -0.786, "structure_is_by_analogy": true}], "energy_above_that_mixture_meV_per_atom": -47}, "measured": ["The measured magnetic order is antiferromagnetic (quoted by Peter et al., arXiv:1109.6144, 2011).", "A real order can be non-collinear, or repeat over a longer distance than any of the few arrangements that are calculated.", "Measured: volume 23.88 Å³/atom (diffraction)."], "notes_on_the_results": {"notes": ["The Yb₅Ge₃ in the mixture lies 18 meV per atom below a measured form, which is in space group P6_3/mcm (COD 1533952).", "Learned potentials relaxed some other structures of this formula and put them higher, and DFT didn't calculate them, so one may still be lower. The nearest is in space group P2_1/c, and is estimated to lie about 10 meV per atom higher.", "The relaxed crystal is itself among the listed phases, one from the Materials Project, and the Materials Project or the COD lists a sample in its space group.", "The magnetic order is undecided, since the lowest states are too close to rank with confidence. DFT often gives a metal weak moments that the real one lacks, so this one's may not be real.", "Spin–orbit coupling's change in the states at the Fermi level is so large that it may come from a sharp peak in the density of states, and is then unreliable.", "Spin–orbit coupling takes its largest spin moment from 0.36 to 0.24 μB."]}, "run_times": {"relaxation_and_ground_state": ["The learned potential PET-MAD, first guess at the structure, which DFT may not use (36 atoms): 14 s on 4 vCPUs (Intel Xeon).", "Our DFT code, r²SCAN single point, 55 runs (36 atoms): from 46 s (48 k-points, light settings) to 56 min (48 k-points, spin-polarised, light settings) on 4 vCPUs, summing to 7.6 h.", "Our DFT code, r²SCAN single point, 27 runs (spin-polarised, light settings): from 30 s to 4.2 min (both of those: 36 atoms, 48 k-points) on 16 vCPUs, summing to 49 min.", "Our DFT code, r²SCAN single point, 8 runs (36 atoms, spin-polarised): from 7 s (48 k-points, light settings) to 18 s (120 k-points) on one H100 GPU, summing to 80 s.", "Our DFT code, r²SCAN relaxation (36 atoms, 48 k-points, spin-polarised, 8 steps): 1.9 min on 16 vCPUs (AMD EPYC).", "Our DFT code, r²SCAN single point with band energies, 2 runs (36 atoms, 120 k-points, spin-polarised): 1.8 min (bands at 20 k-points) and 6.0 min (bands at 86 k-points) on 16 vCPUs (AMD EPYC).", "Our DFT code, r²SCAN single point with band energies (36 atoms, 120 k-points, bands at 31 k-points, spin-polarised): 8 s on one H100 GPU.", "Our DFT code, r²SCAN single point with density of states (36 atoms, 24 k-points, 192-point k-mesh for the density of states, spin-polarised): 7 s on one H100 GPU.", "Our DFT code, r²SCAN+SOC single point with density of states (36 atoms, 24 k-points, 192-point k-mesh for the density of states): 5.1 min on 16 vCPUs (AMD EPYC).", "Together these used 48 vCPU-hours and 94 s of an H100."]}}